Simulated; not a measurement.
{"formula": "Mg3HgTe4", "space_group": "P-43m", "property": "point defect", "of": {"defect": "Li on Hg's site"}, "method": {"name": "HSE06 supercell at one k-point, with the atoms held where r²SCAN+rVV10 left them after a search in PBEsol, and corrected for its size", "program": "VASP 6.6.1, with our DFT code for the band gap and the permittivities, and pydefect 0.10.1 for the correction", "known_error": "Only two deep acceptors' levels were checked, which were 0.06 and 0.13 eV deeper than measured; it binds localised holes less deeply than our study in r²SCAN, by up to 2 eV in the widest gaps."}, "notes": ["Charges from +1 to −1 were calculated, in a supercell of 48 atoms whose images lie 11.2 Å apart. There, at one mean-value k-point, away from Γ, VASP relaxed ten defect structures with PBEsol, and then, with r²SCAN+rVV10, the best at each charge that the defect held. A relaxation stops, often at its first step in the second functional, once it is predicted to gain under 4 meV more in the first or 8 meV in the second, and that gain is counted. One that runs out of steps may have up to 50 meV left. The size correction (after Kumagai and Oba) uses a static permittivity of 10.0.", "This Li has no valence electron left to give once the defect's charge is −1, so at +1 the further holes are on the host's atoms. Only the nearest neighbours are listed, so longer bonds may be left out.", "The remaining notes are on the crystal's structure and ground state.", "The gap in r²SCAN+rVV10 is typically 20 to 30% too narrow, by our tests.", "With spin–orbit coupling a gap in r²SCAN+rVV10 is usually too narrow, so it needn't be nearer the real one than the gap without."], "caution": "Some of these results are doubtful; see the notes after them.", "structure": {"cell": {"a": 6.459}, "sites": [["Mg", "3c", 0, 0.5, 0.5], ["Hg", "1a", 0, 0, 0], ["Te", "4e", 0.2538, 0.2538, 0.2538]], "relaxed_in": "r²SCAN+rVV10", "starting_structure": "a calculated one, made by putting other elements into a structure from the Materials Project or the Crystallography Open Database and relaxing it with the learned potential PET-OMat"}, "values": {"host_band_gap_eV": 1.99, "stable_charges": null, "transition_levels": [{"charges": "+1/-1", "above_valence_band_eV": null, "below_conduction_band_eV": null}]}, "ground_state": {"method": "r²SCAN+rVV10", "program": "our DFT code", "energy_above_hull_meV_per_atom": 10, "magnetic_order": "none"}, "notes_on_the_results": {"notes": ["VASP then ran HSE06 on three of the defect's structures and on the perfect cell, with the atoms held. Those are the states that were stable in r²SCAN or might become so, and the hybrid hasn't tested any other charge. The valence-band top is the perfect cell's highest level, moved by r²SCAN's step from its k-point to the true top, and the gap of 2.0 eV is HSE06's by our DFT code. These values leave out spin–orbit coupling, which narrows the ground state's gap by 0.24 eV.", "As the Fermi level rises through the gap, the defect's charge seems to go from +1 to −1. (+1/−1) isn't settled: at a charge of 0, the study in r²SCAN, with self-interaction taken out, traps its hole, and the hybrid binds it less than that study does, and by under 0.6 eV if at all, on a structure from that study. Whatever that state's energy, the charges +1 and −1 cross 0.16 eV above the valence-band top and 1.83 eV below the conduction-band bottom, so the acceptor level is at least that deep. The charge of +1 may not be stable at all, since the state at a charge of 0 may lie lower.", "Counting from the valence-band top, the study from r²SCAN+rVV10's energies, in the same gap, has (0/−1) at 0.35 eV. That study's energy at a charge of 0 isn't plain r²SCAN's, whose self-interaction tends to spread a carrier. The trapped hole's energy is taken from its orbital, as calculated in the same structure without that carrier.", "At a charge of −1, it has 4 Te at 2.75 Å, where Hg had 4 Te at 2.84 Å. At a charge of +1, it has 4 Te at 2.63 to 2.83 Å, where Hg had 4 Te at 2.84 Å, and lies 0.5 Å off the site, and 2 Te atoms have moved 0.9 Å off their sites, and two Te have formed a bond of 2.84 Å.", "With self-interaction taken out, the study in r²SCAN traps a hole 0.35 eV from the valence-band top, at a charge of 0. Methods can differ by half an eV or more on such a carrier, even on one structure.", "These further numbers aren't settled. A state at a charge of 0 isn't counted, since a carrier is bound less than in r²SCAN with its self-interaction taken out. If it is counted, then by HSE06's own states, at +1, 0 and −1, the metastable (0/−1) lies 0.08 eV above the valence-band top.", "No starting structure put a second hole into the first one's distortion, so a state with two may lie lower than any here, which would deepen its level or add one."]}, "run_times": {"this_property": ["Our DFT code, r²SCAN single point, 2 runs (8 atoms): 6 s (128 k-points) and 9 s (32 k-points) on 4 vCPUs (AMD EPYC).", "Our DFT code, r²SCAN single point with band energies, 3 runs (8 atoms): from 5 s (32 k-points, bands at 4 k-points) to 6 s (5×5×5 k-mesh, bands at 4 k-points) on 4 vCPUs, summing to 17 s.", "Our DFT code, HSE06 single point (8 atoms, 32 k-points): 12 s on 16 vCPUs (AMD EPYC).", "Our DFT code, r²SCAN DFPT Γ-point phonons, permittivity and Born charges with their ground state (8 atoms, 54 k-points, further k-points of its own for the field's response): 3.1 min on 4 vCPUs (Intel Xeon Platinum 8488C).", "pydefect, finite-size charge corrections, 17 runs: 2 to 4 s each on 4 vCPUs (AMD EPYC), summing to 47 s.", "Its runs, timed or not, include those on the perfect crystal, and the semilocal search for the defect's structures."]}}